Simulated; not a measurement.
{"formula": "Ti3Ni", "space_group": "Pm-3n", "property": "magnetic moments under pressure", "method": {"name": "r²SCAN, from cells of slightly less and more volume with the shape and atoms relaxed, at 0 K", "program": "dft", "known_error": "In our tests of r²SCAN on three strongly magnetic metals, the net moment's fall with pressure was within 12% of the measured one in two of them, but three times too small in YFe₂, and in 29 crystals whose d ln m/d ln V was 1 or more, another meta-GGA found no magnetic order in half, and typically differed by a factor of two in the rest."}, "caution": "The crystal's structure or ground state is in some doubt; see the notes after the results.", "structure": {"cell": {"a": 4.926}, "sites": [["Ti", "6c", 0.25, 0, 0.5], ["Ni", "2a", 0, 0, 0]], "relaxed_in": "r²SCAN", "starting_structure": "a calculated one from the Alexandria database"}, "values": {"log_moment_slope_with_log_volume": 1.93, "hydrostatic_bulk_modulus_GPa": 139}, "ground_state": {"method": "r²SCAN", "program": "dft", "energy_above_hull_meV_per_atom": 31, "magnetic_order": "antiferromagnetic", "kind_of_order_is_decided_in_this_method": false}, "notes_on_the_results": {"notes": ["With 2% less and more volume (steps of 0.02 in ln V), and the shape and atoms relaxed, in the same magnetic order, the pressure changes by +2.89 and −2.67 GPa, which is a bulk modulus of 139 GPa.", "The integral of the spin density's size, which is 0.30 μB per atom, changes by −3.84% when squeezed and by +3.90% when stretched, so d ln m/d ln V is 1.93.", "The remaining notes are on the crystal's structure and ground state.", "The magnetic order is undecided, since the lowest states are too close to rank with confidence. DFT often gives a metal weak moments that the real one lacks, so this one's may not be real.", "In its magnetic order, a distortion strains the crystal by up to 1.1%, which is averaged out in the structure that is given."]}, "run_times": {"this_property": ["r²SCAN relaxation in a fixed cell, 5 runs (16 atoms, 350 k-points, spin-polarised): from 25 s to 57 s (both of those: 1 step) on 16 vCPUs, summing to 3.6 min."]}}